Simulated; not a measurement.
{"formula": "C14H18Cl2N2O2Ti", "space_group": "Cc", "property": "relaxed structure and formation energy", "method": {"name": "r²SCAN+rVV10", "program": "dft", "known_error": "On molecular and organic crystals with hydrogen in our tests, none with a Hubbard U, it put 14 formation energies 0.1 eV per atom below their measured enthalpies, and made volumes 5% too small, on average. Its competing phases and elements may have used any of our builds. Put on one zero, their energies agreed within 0.13 meV per atom in nine of ten, but about one magnetic run in fifty ended in another state."}, "notes": ["The hull is built from a list of measured and predicted phases of these elements, in the same method. Most of those were relaxed by a learned potential and then loosely by DFT, which in a few left the potential's cell as it was.", "In our tests the cohesive energies of 22 transition metals missed by 0.4 eV per atom on average, and a compound carries its elements' errors in proportion.", "The formation energy leaves out zero-point energy, which matters with so much hydrogen.", "The cohesive energy is relative to free atoms, and not to free molecules.", "An organic compound can lie far above the hull and still keep, since its bonds change only over high barriers.", "The groups are judged by their atoms' distances, and leave out bonds to metals.", "A label such as N1 counts that element's sites, in the structure's order.", "Our list of phases has no other structure of this formula, so none was compared.", "In a crystal of molecules, the gap in r²SCAN+rVV10 was typically 35 to 45% narrower than by G₀W₀ in our tests."], "caution": "Some of these results are doubtful; see the notes after them.", "values": {"formation_energy_eV_per_atom": -0.364, "energy_above_hull_meV_per_atom": 195, "cohesive_energy_eV_per_atom": 4.8, "band_gap_eV": 3.51, "gap_is_direct": true, "least_direct_gap_eV": 3.51, "density_g_per_cm3": 1.51, "volume_Å3_per_atom": 10.32, "magnetic_order": "none", "covalent_groups_of_non_metals_per_formula_unit": {"C5H5N": 1, "C6H6NO": 1, "C3H7O": 1}, "dimensions_of_bonding": 0, "is_polar": true, "nearest_neighbours_Å": {"H–C": 1.08, "N–C": 1.34, "C–O": 1.39, "Ti–O": 1.77, "Ti–Cl": 2.35}, "neighbours": {"N1 and N2": "2 C at 1.34 Å (118 to 119° apart) and 1 Ti at 2.25 to 2.26 Å", "H1, H2, H3, H4, H5, H6, H7, H8, H9, H10, H11, H12, H13, H14, H15, H16, H17 and H18": "1 C at 1.08 to 1.10 Å", "Ti": "2 O at 1.77 and 1.84 Å (100° apart), 2 N at 2.25 and 2.26 Å and 2 Cl at 2.35 and 2.38 Å [TiO₂N₂Cl₂ octahedron, uneven bonds, angles 76 to 104°]", "C1, C6, C7, C8, C12 and C14": "1 H at 1.08 to 1.09 Å and 2 C at 1.38 to 1.39 Å (C–C–C 119°)", "C2 and C5": "3 H at 1.09 Å and 1 C at 1.52 Å", "C3, C9 and C13": "1 H at 1.08 Å, 1 N at 1.34 Å and 1 C at 1.38 to 1.39 Å (N–C–C 122 to 123°)", "C4": "1 N at 1.34 Å and 2 C at 1.39 and 1.50 Å", "C10": "2 H at 1.10 Å (106° apart), 1 O at 1.39 Å and 1 C at 1.50 Å (O–C–C 110°)", "C11": "1 H at 1.10 Å, 1 O at 1.42 Å and 2 C at 1.52 Å", "O1 and O2": "1 C at 1.39 to 1.42 Å and 1 Ti at 1.77 to 1.84 Å (C–O–Ti 127 to 155°)", "Cl1 and Cl2": "1 Ti at 2.35 to 2.38 Å"}, "lowest_mixture_of_other_formulas": [{"formula": "CH4", "space_group": "I-43m", "share_of_atoms": 0.321, "formation_energy_eV_per_atom": -0.258, "structure_is_from": "the Materials Project"}, {"formula": "NH4Cl", "space_group": "P-43m", "share_of_atoms": 0.308, "formation_energy_eV_per_atom": -0.706, "structure_is_from": "the Materials Project"}, {"formula": "C", "share_of_atoms": 0.295}, {"formula": "TiO2", "space_group": "Pbcn", "share_of_atoms": 0.077, "formation_energy_eV_per_atom": -3.38, "structure_is_from": "the Materials Project"}], "energy_above_that_mixture_meV_per_atom": 195}, "structure": {"cell": {"a": 6.527, "b": 15.542, "c": 15.896, "beta": 93.69}, "sites": [["N", "4a", 0.008, 0.0411, 0.003], ["N", "4a", 0.0493, 0.0993, 0.1735], ["H", "4a", 0.0634, 0.1054, 0.8042], ["H", "4a", 0.0335, 0.3865, 0.4519], ["H", "4a", 0.0771, 0.4005, 0.9107], ["H", "4a", 0.0303, 0.1434, 0.4487], ["H", "4a", 0.0808, 0.2864, 0.9196], ["H", "4a", 0.0898, 0.3151, 0.1708], ["H", "4a", 0.1834, 0.3518, 0.0042], ["H", "4a", 0.14, 0.3469, 0.7787], ["H", "4a", 0.178, 0.2133, 0.3885], ["H", "4a", 0.195, 0.3548, 0.3154], ["H", "4a", 0.2554, 0.0421, 0.9286], ["H", "4a", 0.1984, 0.1009, 0.3753], ["H", "4a", 0.2404, 0.4577, 0.5662], ["H", "4a", 0.2747, 0.216, 0.0489], ["H", "4a", 0.2757, 0.1982, 0.7494], ["H", "4a", 0.3262, 0.473, 0.7268], ["H", "4a", 0.3342, 0.2061, 0.5321], ["H", "4a", 0.4358, 0.2126, 0.1415], ["Ti", "4a", 0.2257, 0.0041, 0.6098], ["C", "4a", 0.0285, 0.2524, 0.1853], ["C", "4a", 0.0619, 0.3465, 0.954], ["C", "4a", 0.095, 0.0589, 0.9309], ["C", "4a", 0.1226, 0.1781, 0.1581], ["C", "4a", 0.1784, 0.1517, 0.4216], ["C", "4a", 0.1923, 0.4016, 0.4429], ["C", "4a", 0.2829, 0.3834, 0.3683], ["C", "4a", 0.2779, 0.3373, 0.7456], ["C", "4a", 0.3086, 0.4405, 0.5083], ["C", "4a", 0.3085, 0.1789, 0.1071], ["C", "4a", 0.3522, 0.1508, 0.4901], ["C", "4a", 0.353, 0.2556, 0.7294], ["C", "4a", 0.3807, 0.4081, 0.717], ["C", "4a", 0.4879, 0.4044, 0.362], ["O", "4a", 0.3423, 0.0759, 0.5405], ["O", "4a", 0.3656, 0.0952, 0.0877], ["Cl", "4a", 0.4018, 0.0284, 0.7414], ["Cl", "4a", 0.4566, 0.3992, 0.1393]], "relaxed_in": "r²SCAN+rVV10", "before_relaxation": {"source": "a measured one from the Crystallography Open Database", "space_group": "Cc", "cell": {"a": 6.789, "b": 15.487, "c": 16.029, "beta": 90}, "sites": [["N", "4a", 0, 0.0342, 0], ["N", "4a", 0.0409, 0.0961, 0.1694], ["H", "4a", 0.0431, 0.0986, 0.8104], ["H", "4a", 0.0536, 0.4235, 0.4487], ["H", "4a", 0.0552, 0.3661, 0.907], ["H", "4a", 0.0622, 0.1505, 0.4473], ["H", "4a", 0.0738, 0.2731, 0.9497], ["H", "4a", 0.1019, 0.3029, 0.1848], ["H", "4a", 0.1351, 0.3578, 0.0006], ["H", "4a", 0.1664, 0.3454, 0.7763], ["H", "4a", 0.1924, 0.2204, 0.3987], ["H", "4a", 0.1991, 0.3863, 0.322], ["H", "4a", 0.2193, 0.0532, 0.9239], ["H", "4a", 0.2224, 0.1197, 0.3805], ["H", "4a", 0.2441, 0.4747, 0.5561], ["H", "4a", 0.2986, 0.2166, 0.0658], ["H", "4a", 0.3016, 0.209, 0.7542], ["H", "4a", 0.3167, 0.4658, 0.7182], ["H", "4a", 0.3192, 0.2061, 0.5312], ["H", "4a", 0.4191, 0.1915, 0.1484], ["Ti", "4a", 0.2126, 0.0064, 0.6025], ["C", "4a", 0.0399, 0.2484, 0.1918], ["C", "4a", 0.043, 0.334, 0.9595], ["C", "4a", 0.08, 0.0568, 0.9286], ["C", "4a", 0.125, 0.1726, 0.1594], ["C", "4a", 0.1922, 0.1626, 0.4235], ["C", "4a", 0.192, 0.4288, 0.4415], ["C", "4a", 0.2761, 0.4066, 0.3674], ["C", "4a", 0.2845, 0.3392, 0.7451], ["C", "4a", 0.3065, 0.4585, 0.5054], ["C", "4a", 0.3089, 0.1739, 0.1117], ["C", "4a", 0.3439, 0.1583, 0.4906], ["C", "4a", 0.3661, 0.259, 0.7334], ["C", "4a", 0.3752, 0.4106, 0.7112], ["C", "4a", 0.4773, 0.415, 0.361], ["O", "4a", 0.3277, 0.0764, 0.534], ["O", "4a", 0.3467, 0.0916, 0.0784], ["Cl", "4a", 0.3869, 0.0285, 0.728], ["Cl", "4a", 0.4638, 0.3941, 0.1405]]}}, "measured": ["Measured at 173 K: a = 6.789 Å, b = 15.487 Å, c = 16.029 Å and β = 90.00° (Inorganic Chemistry, 2008; COD 4306435). The relaxed volume is 4.5% smaller. In the measured cell, the relaxed fractional coordinates put the farthest atom 0.60 Å from its measured place. One Ti atom's 2 nearest O in the measured crystal lie at a mean of 1.77 Å, and in the relaxed one the same atoms lie at a mean of 1.81 Å. Either the calculation or the measurement may be at fault, since published coordinates are often much less sure than the cell."], "notes_on_the_results": {"notes": ["DFT reaches this structure both by itself and after a learned potential has taken the relaxation's first steps. No distortion of lower symmetry was looked for, except any that an order of spins or orbitals brings, so the crystal may be unstable against one.", "The crystal's relaxation moved far from the starting structure.", "The strongest bonds, judged by their lengths, form separate TiC₁₄O₂N₂H₁₈Cl₂ groups, and the shortest contact between those is H–H at 2.14 Å. Between atoms other than H it is C–O at 3.24 Å.", "The formation energy is relative to N₂ molecules, H₂ molecules, ω-Ti (lower in r²SCAN+rVV10 than its usual form), graphite, O₂ molecules and Cl₂ molecules.", "The TiO₂ in the mixture lies 9 meV per atom below its usual form, which is in space group P4_2/mnm (COD 9001681).", "No moments survive from a start with parallel spins.", "The band gap is direct, at Γ."]}, "run_times": {"relaxation_and_ground_state": ["The learned potential PET-MAD, first guess at the structure, which DFT may not use (78 atoms): 59 s on 4 vCPUs (AMD EPYC).", "r²SCAN+rVV10 single point, 2 runs (78 atoms, 12 k-points, spin-polarised): 19 s each on 16 vCPUs (AMD EPYC).", "r²SCAN+rVV10 relaxation, 5 runs (78 atoms): from 10 s (12 k-points, 2 steps) to 69 s (12 k-points, 12 steps) on 16 vCPUs, summing to 2.8 min.", "r²SCAN+rVV10 single point with band energies, 2 runs (78 atoms, 12 k-points): 27 s (bands at 5 k-points) and 46 s (bands at 38 k-points) on 16 vCPUs (Intel Xeon).", "Together these used 79 vCPU-minutes."]}}